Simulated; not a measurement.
{"material": "amorphous Ta₀.₆Ge₀.₄O₂.₃ on 4H-SiC", "family": "amorphous insulators on GaN and silicon carbide", "design": {"channel": "4H-SiC", "host": "Ta", "guest": "Ge", "share": 0.4, "nitrogen": 0}, "what": "one cell of amorphous Ta₀.₆Ge₀.₄O₂.₃", "formula": "Ta18Ge12O69", "method": "Quenched from the melt with the learned potential PET-MAD, which also gave the vibrations, and relaxed with its cell in r²SCAN (our DFT code). The gap with vibrations is from one snapshot, so its difference from the gap at rest is noisy. A gap is at Γ. It passes over one filled level for every 20 anions, and up to as many empty ones that are spread over fewer than ten atoms. The optical permittivity is from r²SCAN in VASP.", "check_against_measurements": {"summary": "Barriers for holes were compared with 18 photoemission values from three groups, mostly of simple oxides on GaN. A change of insulator within one group's values was 0.63 eV off, against 1.03 eV for predicting no change, but among the metal oxides alone it was hardly better than predicting no change. Barriers for electrons failed the same check (1.6 eV off, no better than no change), and oxynitrides, the interface's own dipole and the other properties are unchecked.", "properties": {"barrier for holes": {"bar": "missed, with an error in a change of 0.63 eV, where 0.5 was allowed and predicting no change gives 1.03", "least_change_taken_as_resolved": "0.65 eV"}}, "failed": {"barrier for electrons": "an error in a change of 1.63 eV, against a bar of 0.50 and 1.60 for predicting no change"}}, "known_limit": "Against 12 measured cases on GaN and SiC, ten of this method's conduction edges were within about 0.8 eV, as often high as low. MgO's was about 3 eV too low, and that of an oxide of Al and Ti 1.5 eV too high. So a change in the barrier for electrons between insulators was no better than predicting none.", "caveats": ["By our own rule, a cell is partly crystallised if its cations' strongest Bragg peak is over half a perfect crystal's. Glassy ones have 0.15 to 0.4 of it, and some lie between.", "The hybrid's gaps of these glasses can miss those of real films by about 2 eV either way. Silica's is 9.9 eV against a measured 8.9 (Afanas'ev and Stesmans, 2000), and MgO's barriers on GaN are 2.3 eV for holes and 0.1 for electrons, against a measured 1.2 and 2.8 (Supardan and colleagues, 2019)."], "quench_ps": 14.1, "partly_crystallised": false, "density_g_cm3": 5.764, "optical_permittivity_zz": 3.436, "gap_ev": {"r2scan": 4.13, "hse06": 5.11, "dielectric_dependent_pbe0": 6.269, "dielectric_dependent_pbe0_with_vibrations": 6.358}, "cations": {"Ge": {"anions_around": 4.083, "median_bond_angstrom": 1.752}, "Ta": {"anions_around": 5.722, "median_bond_angstrom": 1.965}}, "largest_force_left_ev_angstrom": 0.021, "structure_from_learned_potential": {"lattice_angstrom": [[11.463, 0.0, 0.0], [0.0, 11.463, 0.0], [0.0, 0.0, 11.463]], "sites_fractional": [["Ge", 0.7967, 0.9669, 0.3129], ["Ge", 0.3508, 0.2075, 0.3388], ["Ge", 0.9089, 0.429, 0.9262], ["Ta", 0.9653, 0.7135, 0.0306], ["Ta", 0.3193, 0.7322, 0.7019], ["O", 0.5685, 0.3363, 0.8361], ["O", 0.8082, 0.2129, 0.7747], ["Ta", 0.0439, 0.0316, 0.1574], ["O", 0.3876, 0.2402, 0.481], ["O", 0.2006, 0.8726, 0.6896], ["O", 0.5915, 0.9212, 0.6133], ["O", 0.9427, 0.0012, 0.2855], ["O", 0.2198, 0.1082, 0.5995], ["Ge", 0.1791, 0.9824, 0.8047], ["O", 0.7143, 0.0564, 0.2195], ["O", 0.3024, 0.0671, 0.8319], ["O", 0.3836, 0.9636, 0.4914], ["O", 0.3546, 0.5295, 0.4835], ["O", 0.1341, 0.2992, 0.7018], ["O", 0.8015, 0.4936, 0.4022], ["O", 0.5554, 0.1349, 0.0505], ["O", 0.9931, 0.3925, 0.3495], ["Ge", 0.8056, 0.8437, 0.8945], ["O", 0.4294, 0.7358, 0.5511], ["Ta", 0.2655, 0.2684, 0.598], ["O", 0.346, 0.7154, 0.0637], ["Ta", 0.6027, 0.1801, 0.1954], ["Ta", 0.5045, 0.5627, 0.5372], ["O", 0.0157, 0.7372, 0.4226], ["O", 0.6763, 0.8092, 0.82], ["O", 0.4778, 0.136, 0.2847], ["O", 0.1013, 0.184, 0.1699], ["O", 0.9566, 0.064, 0.0249], ["O", 0.9498, 0.8384, 0.6411], ["O", 0.1332, 0.6746, 0.019], ["Ta", 0.6719, 0.4504, 0.2943], ["Ta", 0.9579, 0.4659, 0.2105], ["O", 0.4522, 0.5404, 0.9264], ["O", 0.0371, 0.5209, 0.5477], ["O", 0.333, 0.1883, 0.0438], ["Ta", 0.2976, 0.5851, 0.9789], ["O", 0.3023, 0.312, 0.2447], ["O", 0.5631, 0.4556, 0.4201], ["O", 0.4099, 0.5835, 0.6942], ["Ta", 0.9152, 0.4259, 0.5006], ["Ta", 0.2122, 0.2937, 0.101], ["Ta", 0.7085, 0.3429, 0.7378], ["O", 0.982, 0.6386, 0.2109], ["Ta", 0.0744, 0.8046, 0.5625], ["O", 0.3733, 0.9353, 0.0292], ["O", 0.2672, 0.4558, 0.0716], ["Ge", 0.497, 0.8662, 0.5059], ["O", 0.6327, 0.6656, 0.4897], ["O", 0.202, 0.7761, 0.2373], ["O", 0.8118, 0.7972, 0.0422], ["O", 0.5408, 0.0263, 0.8471], ["O", 0.1963, 0.375, 0.4958], ["Ta", 0.2209, 0.8333, 0.0741], ["Ta", 0.9172, 0.1269, 0.8742], ["O", 0.2576, 0.6746, 0.8349], ["O", 0.1257, 0.9309, 0.469], ["O", 0.6997, 0.2602, 0.3518], ["O", 0.91, 0.5458, 0.0298], ["O", 0.7826, 0.8149, 0.3149], ["O", 0.9364, 0.7575, 0.8722], ["Ge", 0.1467, 0.3717, 0.8316], ["O", 0.376, 0.3169, 0.7053], ["Ta", 0.7531, 0.1877, 0.4853], ["O", 0.9205, 0.2784, 0.9557], ["O", 0.7758, 0.4395, 0.8554], ["O", 0.1992, 0.9824, 0.15], ["O", 0.167, 0.8913, 0.9246], ["O", 0.0628, 0.3952, 0.1188], ["O", 0.6578, 0.2322, 0.6051], ["O", 0.5556, 0.8472, 0.3656], ["O", 0.0328, 0.8511, 0.1048], ["O", 0.5744, 0.4644, 0.662], ["O", 0.2756, 0.455, 0.8409], ["Ta", 0.4156, 0.0685, 0.9591], ["Ge", 0.0974, 0.6932, 0.3023], ["Ge", 0.1929, 0.5301, 0.4906], ["O", 0.8993, 0.2523, 0.5079], ["O", 0.1655, 0.5638, 0.3442], ["O", 0.0508, 0.0708, 0.7949], ["O", 0.2389, 0.104, 0.3523], ["O", 0.0306, 0.47, 0.8431], ["O", 0.156, 0.2719, 0.9428], ["O", 0.7632, 0.0274, 0.4516], ["Ge", 0.5679, 0.9031, 0.7651], ["Ge", 0.2451, 0.0201, 0.4777], ["O", 0.8192, 0.9934, 0.8622], ["Ge", 0.6592, 0.7322, 0.3532], ["O", 0.8094, 0.4238, 0.6291], ["Ta", 0.4499, 0.4427, 0.7909], ["O", 0.1966, 0.6706, 0.5842], ["O", 0.5883, 0.3469, 0.1886], ["O", 0.434, 0.8262, 0.7699], ["O", 0.6495, 0.6122, 0.2563], ["O", 0.8059, 0.4125, 0.1883]]}, "structure_after_r2scan": {"lattice_angstrom": [[10.973, 0.15, 0.061], [0.15, 11.06, -0.035], [0.061, -0.035, 12.426]], "sites_fractional": [["Ge", 0.7904, 0.9592, 0.3218], ["Ge", 0.3046, 0.1912, 0.3317], ["Ge", 0.9039, 0.4431, 0.9262], ["Ta", 0.9726, 0.7233, 0.0218], ["Ta", 0.3115, 0.7294, 0.7099], ["O", 0.6024, 0.3224, 0.81], ["O", 0.8625, 0.2381, 0.7715], ["Ta", 0.0445, 0.0272, 0.1561], ["O", 0.348, 0.2571, 0.4513], ["O", 0.2255, 0.8827, 0.7175], ["O", 0.5769, 0.9246, 0.6252], ["O", 0.9304, 0.0014, 0.2682], ["O", 0.2155, 0.1404, 0.5966], ["Ge", 0.1971, 0.9865, 0.8229], ["O", 0.6797, 0.0213, 0.237], ["O", 0.3205, 0.0776, 0.8474], ["O", 0.3662, 0.9675, 0.4975], ["O", 0.3297, 0.4879, 0.5326], ["O", 0.1437, 0.3342, 0.7004], ["O", 0.7769, 0.3973, 0.4246], ["O", 0.563, 0.1316, 0.0645], ["O", 0.9763, 0.4575, 0.3316], ["Ge", 0.8168, 0.8647, 0.8919], ["O", 0.4193, 0.7263, 0.5634], ["Ta", 0.265, 0.3028, 0.5849], ["O", 0.3696, 0.7063, 0.0351], ["Ta", 0.5752, 0.1597, 0.2123], ["Ta", 0.5077, 0.5514, 0.5536], ["O", 0.031, 0.7868, 0.372], ["O", 0.7031, 0.8129, 0.8074], ["O", 0.4326, 0.1107, 0.2754], ["O", 0.0935, 0.1856, 0.1662], ["O", 0.9689, 0.0657, 0.0263], ["O", 0.8856, 0.8074, 0.58], ["O", 0.1438, 0.6731, 0.0082], ["Ta", 0.6476, 0.4212, 0.3099], ["Ta", 0.936, 0.4815, 0.1888], ["O", 0.4697, 0.53, 0.9084], ["O", 0.0122, 0.5898, 0.5076], ["O", 0.3331, 0.1962, 0.0347], ["Ta", 0.3075, 0.5758, 0.9627], ["O", 0.2721, 0.3019, 0.2377], ["O", 0.5354, 0.4516, 0.4308], ["O", 0.4169, 0.5704, 0.6995], ["Ta", 0.9427, 0.4249, 0.4861], ["Ta", 0.2074, 0.2935, 0.0952], ["Ta", 0.7509, 0.3547, 0.7227], ["O", 0.9961, 0.6472, 0.1943], ["Ta", 0.0284, 0.7758, 0.5261], ["O", 0.393, 0.934, 0.0302], ["O", 0.2675, 0.4524, 0.0611], ["Ge", 0.4833, 0.8664, 0.5244], ["O", 0.6393, 0.6516, 0.5077], ["O", 0.23, 0.7512, 0.207], ["O", 0.8155, 0.8168, 0.0281], ["O", 0.5565, 0.0158, 0.855], ["O", 0.1282, 0.3966, 0.504], ["Ta", 0.2414, 0.8324, 0.0686], ["Ta", 0.94, 0.1464, 0.8925], ["O", 0.2505, 0.6501, 0.8273], ["O", 0.1044, 0.9291, 0.5337], ["O", 0.6722, 0.2314, 0.341], ["O", 0.8924, 0.5581, 0.03], ["O", 0.7835, 0.8021, 0.336], ["O", 0.9557, 0.774, 0.8751], ["Ge", 0.1535, 0.3553, 0.8367], ["O", 0.3945, 0.3168, 0.6788], ["Ta", 0.7761, 0.2089, 0.4679], ["O", 0.8823, 0.2959, 0.9714], ["O", 0.7942, 0.4725, 0.829], ["O", 0.212, 0.9799, 0.1534], ["O", 0.1815, 0.8951, 0.935], ["O", 0.0501, 0.3959, 0.1157], ["O", 0.7052, 0.2374, 0.5984], ["O", 0.5498, 0.842, 0.397], ["O", 0.0438, 0.8517, 0.1019], ["O", 0.6016, 0.4634, 0.6563], ["O", 0.3008, 0.41, 0.8562], ["Ta", 0.4379, 0.0692, 0.9641], ["Ge", 0.1157, 0.6944, 0.2841], ["Ge", 0.185, 0.5523, 0.4969], ["O", 0.9421, 0.2473, 0.4819], ["O", 0.2032, 0.5928, 0.3618], ["O", 0.0631, 0.0712, 0.8038], ["O", 0.194, 0.0868, 0.3703], ["O", 0.0478, 0.4736, 0.8706], ["O", 0.1193, 0.2497, 0.9375], ["O", 0.7813, 0.0398, 0.4443], ["Ge", 0.5732, 0.8945, 0.7653], ["Ge", 0.2175, 0.0255, 0.5005], ["O", 0.8263, 0.0205, 0.8698], ["Ge", 0.6575, 0.7217, 0.3807], ["O", 0.8581, 0.4343, 0.6184], ["Ta", 0.4676, 0.4279, 0.7834], ["O", 0.1845, 0.6833, 0.5939], ["O", 0.5482, 0.3364, 0.2117], ["O", 0.4471, 0.8015, 0.7765], ["O", 0.6492, 0.598, 0.2932], ["O", 0.7804, 0.4163, 0.2022]]}, "run_times": ["r²SCAN and HSE06 on the channel's crystal in our DFT code (8 atoms): 8 s on 16 vCPUs (Intel Xeon).", "melt, quench and vibrations of the glass with PET-MAD, 6 runs (99 atoms): 1,919 to 2,270 s each on 4 vCPUs (AMD EPYC).", "r²SCAN relaxation of the glass in our DFT code, 6 runs (99 atoms): 188 to 647 s each on 16 vCPUs (AMD EPYC, Intel Xeon).", "levels of the glass in our DFT code, once with HSE06 and twice with dielectric-dependent PBE0, 6 runs (99 atoms): 262 to 554 s each on 16 vCPUs (AMD EPYC, Intel Xeon).", "melt and quench of the insulator on the channel with PET-MAD, 10 runs (279 atoms): 1,323 to 2,116 s each on 16 vCPUs (AMD EPYC).", "r²SCAN relaxation of the stack in our DFT code, 10 runs (375 atoms): 191 to 733 s each on 16 vCPUs (AMD EPYC, Intel Xeon)."]}